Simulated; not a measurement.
{"formula": "SmPtAs", "space_group": "P6_3/mmc", "property": "electron–phonon coupling and superconductivity", "method": {"name": "Harmonic phonons and their coupling to the electrons by linear response in r²SCAN, without spin–orbit coupling, and then the isotropic Eliashberg equations, with an assumed μ* of 0.13, the conventional value (arXiv:cond-mat/9604124), which we take at the phonons' root mean square energy", "program": "our DFT code", "known_error": "In our tests on 39 superconductors it gave 0.3 to 5.5 times the measured transition temperature, and typically 1.3 times, on 20 its λ was typically 1.5 times the value inferred from experiment, and a few metals that hardly superconduct, or don't, got transitions of up to 12 K, but no crystal in those tests has 4f moments."}, "notes": ["The mesh of phonons stands for a supercell 13 Å wide. The electrons' smearing of 0.4 eV, with which the phonons were calculated, can hide a weak charge-density wave. For the sums over the Fermi surface, the phonons and their coupling were interpolated onto a much denser mesh.", "The 4f moments of Sm, which would break the pairs and could remove any transition, are left out. Spin–orbit coupling is left out, which may matter with Pt.", "A transition temperature of zero means that none was found down to 0.1 K.", "The remaining notes are on the crystal's structure and ground state.", "Sm is calculated as trivalent, with its 4f electrons held in the core, so their moment and levels are left out. Its PAW file is pslibrary's, regenerated with an added f projector that was set by agreement with VASP.", "The ground state's values with spin–orbit coupling are our DFT code's without it, plus the changes that VASP finds in r²SCAN, since our DFT code can't add it with our PAW files that hold 4f electrons in the core."], "caution": "Some of these results are doubtful; see the notes after them.", "structure": {"cell": {"a": 4.301, "c": 15.715}, "sites": [["Sm", "2a", 0, 0, 0], ["Sm", "2b", 0, 0, 0.25], ["Pt", "4f", "1/3", "2/3", 0.132], ["As", "4f", "1/3", "2/3", 0.619]], "relaxed_in": "r²SCAN", "starting_structure": "a calculated one from the Materials Project"}, "values": {"electron_phonon_coupling_lambda": 0.28, "lambda_by_the_element_that_moves": {"Sm": 0.1, "Pt": 0.11, "As": 0.06}, "three_lowest_branches_share_of_lambda_percent": 21, "most_strongly_coupled_share_of_the_zone_that_gives_half_of_lambda_percent": 43, "superconducting_temperature_without_4f_moments_K": 0.0, "superconducting_temperature_at_other_mu_star_without_4f_moments_K": {"0.10": 0, "0.16": 0}, "superconducting_temperature_anisotropic_without_4f_moments_K": 0.0, "sommerfeld_coefficient_with_phonon_enhancement_mJ_per_K2_per_mol_of_formula_units": 2.4, "states_of_both_spins_at_fermi_level_per_eV_per_atom": 0.27, "plasma_energy_eV": 2.6, "root_mean_square_fermi_speed_1e6_m_per_s": 0.45, "coupling_weighted_logarithmic_mean_phonon_energy_meV": 10, "coupling_weighted_root_mean_square_phonon_energy_meV": 13, "lambda_times_mean_square_phonon_energy_meV2": 46, "phonon_energy_below_which_half_of_lambda_lies_meV": 11, "highest_phonon_energy_meV": 30}, "ground_state": {"method": "r²SCAN", "program": "our DFT code", "energy_above_hull_meV_per_atom": 0, "magnetic_order_without_4f_moments": "none"}, "notes_on_the_results": {"notes": ["With an eighth of the points on the mesh for the Fermi surface, λ comes out 2% higher. The full mesh's density of states is within 3% of the converged one. The phonons' own mesh wasn't refined. The phonons were calculated directly at none of the wavevectors that would double the primitive cell, so an instability there could be missed."]}, "run_times": {"this_property": ["Our DFT code, r²SCAN single point, 2 runs (12 atoms): 12 s (54 k-points) and 40 s (576 k-points) on 4 vCPUs (Intel Xeon).", "Our DFT code, r²SCAN relaxation (12 atoms, 243 k-points, 2 steps): 4 s on 16 vCPUs (AMD EPYC).", "Our DFT code, r²SCAN DFPT electron–phonon coupling with its ground state, Boltzmann resistivity and Eliashberg equations (12 atoms, 243 k-points, 9-point q-mesh, 4,608-point fine k- and q-mesh): 24 min on 60 vCPUs (AMD EPYC).", "Together these used 25 vCPU-hours."]}}